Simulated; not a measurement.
{"formula": "Mg3ZnTe4", "space_group": "P-43m", "property": "point defect", "of": {"defect": "Zn vacancy"}, "method": {"name": "HSE06 supercell at one k-point, with the atoms held where r²SCAN+rVV10 left them after a search in PBEsol, and corrected for its size", "program": "VASP 6.6.1, with our DFT code for the band gap and the permittivities, and pydefect 0.10.1 for the correction", "known_error": "This sort of defect wasn't checked systematically, but donors' levels deeper than 0.1 eV were 0.3 eV from measured ones on average, and anion vacancies' 0.5 eV; it binds localised holes less deeply than our study in r²SCAN, by up to 2 eV in the widest gaps."}, "notes": ["Charges from +4 to −2 were calculated, in a supercell of 48 atoms whose images lie 11.0 Å apart. There, at one mean-value k-point, away from Γ, VASP relaxed 37 defect structures with PBEsol, and then, with r²SCAN+rVV10, the best at each charge that the defect held. A relaxation stops, often at its first step in the second functional, once it is predicted to gain under 4 meV more in the first or 8 meV in the second, and that gain is counted. One that runs out of steps may have up to 50 meV left. The size correction (after Kumagai and Oba) uses a static permittivity of 8.0.", "The remaining notes are on the crystal's structure and ground state.", "The gap in r²SCAN+rVV10 is typically 20 to 30% too narrow, by our tests.", "With spin–orbit coupling a gap in r²SCAN+rVV10 is usually too narrow, so it needn't be nearer the real one than the gap without."], "caution": "Some of these results are doubtful; see the notes after them.", "values": {"host_band_gap_eV": 2.82, "stable_charges": null, "transition_levels": [{"charges": "+2/-1", "above_valence_band_eV": null, "below_conduction_band_eV": null}, {"charges": "-1/-2", "above_valence_band_eV": 0.99, "below_conduction_band_eV": 1.83}]}, "structure": {"cell": {"a": 6.352}, "sites": [["Mg", "3c", 0, 0.5, 0.5], ["Zn", "1a", 0, 0, 0], ["Te", "4e", 0.2421, 0.2421, 0.2421]], "relaxed_in": "r²SCAN+rVV10", "starting_structure": "a calculated one from the Alexandria database"}, "ground_state": {"method": "r²SCAN+rVV10", "program": "our DFT code", "energy_above_hull_meV_per_atom": 15, "magnetic_order": "none"}, "notes_on_the_results": {"notes": ["VASP then ran HSE06 on five of the defect's structures and on the perfect cell, with the atoms held. Those are the states that were stable in r²SCAN or might become so, and the hybrid hasn't tested any other charge. The valence-band top is the perfect cell's highest level, moved by r²SCAN's step from its k-point to the true top, and the gap of 2.8 eV is HSE06's by our DFT code. These values leave out spin–orbit coupling, which narrows the ground state's gap by 0.26 eV.", "As the Fermi level rises through the gap, the defect's charge seems to go from +2 to −1, then −2. (+2/−1) isn't settled: at a charge of 0, a further hole may well be held like the one before it, but this method can't show by how much. The charge of +2 may not be stable at all, since the state at a charge of 0 may lie lower. (−1/−2) lies 0.99 eV above the valence-band top and 1.83 eV below the conduction-band bottom.", "Counting from the valence-band top, the study from r²SCAN+rVV10's energies, in the same gap, has (+2/−1) unsettled at 0.44 eV; (−1/−2) at 1.34 eV. That study's energy at a charge of −1 isn't plain r²SCAN's, whose self-interaction tends to spread a carrier. The trapped hole's energy is taken from its orbital, as calculated in the same structure without that carrier. Not all of that study's levels are settled.", "At a charge of −2, its 4 nearest Te (at first 2.66 Å away) move about 0.05 Å inwards. At a charge of −1, with one unpaired electron and 71% of the atoms' spin on one Te, its 4 nearest Te (at first 2.66 Å away) move by up to 0.4 Å outwards and 0.1 Å inwards. At a charge of +2, one Te atom nearby moves 3.3 Å, into the empty site, and then has 3 Te at 2.95 Å.", "With self-interaction taken out, the study in r²SCAN traps a hole 1.34 eV from the valence-band top, at a charge of −1. Methods can differ by half an eV or more on such a carrier, even on one structure.", "At a charge of 0 at least one starting structure didn't settle, or rearranged the whole cell, and is left out. At a charge of 0 or above, the vacancy's holes can bond the anions around it in many ways. So further starting structures brought those anions together, or moved one towards the empty site. The most promising new structures, if any, were also relaxed in r²SCAN+rVV10, and count where it finds them clearly lower. A still lower one isn't ruled out.", "These further numbers aren't settled. By HSE06's own states, at +3, +2, −1 and −2, (+2/−1) lies 0.69 eV above the valence-band top.", "At a charge of +2 it has in effect become Te on Zn's site beside a vacancy of Te. No barrier to that change was calculated, so a plain vacancy may persist, with other levels. Only the nearest neighbours are listed, so longer bonds may be left out.", "HSE06 often makes so wide a gap too narrow, by a few tenths of an eV or, in the widest, by over 2 eV, so levels may lie further from one edge or both than is given, and one just inside the true gap may be missed."]}, "run_times": {"this_property": ["Our DFT code, r²SCAN single point, 2 runs (8 atoms): 8 s (32 k-points) and 9 s (256 k-points) on 4 vCPUs.", "Our DFT code, r²SCAN single point with band energies, 3 runs (8 atoms): from 8 s (32 k-points, bands at 19 k-points) to 8 s (5×5×5 k-mesh, bands at 4 k-points) on 4 vCPUs, summing to 24 s.", "Our DFT code, HSE06 single point (8 atoms, 32 k-points): 19 s on 16 vCPUs (AMD EPYC).", "Our DFT code, r²SCAN DFPT Γ-point phonons, permittivity and Born charges with their ground state (8 atoms, 54 k-points, further k-points of its own for the field's response): 71 s on 4 vCPUs (AMD EPYC).", "pydefect, finite-size charge corrections, 51 runs: 2 to 4 s each on 4 vCPUs, summing to 1.9 min.", "Its runs, timed or not, include those on the perfect crystal, and the semilocal search for the defect's structures."]}}